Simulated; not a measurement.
{"formula": "Ba2MnTiO6", "space_group": "Fm-3m", "property": "band gap and magnetic moments under pressure", "method": {"name": "r²SCAN+U (U = 1.7 eV on Mn and 1.4 eV on Ti), from cells of slightly less and more volume with the shape and atoms relaxed, at 0 K", "program": "dft", "known_error": "In our tests of r²SCAN on nine mostly stiff crystals without moments, the gap's dE/d ln V was on average 1.0 eV from the measured one and its dE/dP 7 meV per GPa, though a soft crystal's error per GPa can be many times that, and those tests say nothing of a magnet's slopes."}, "notes": ["The remaining notes are on the crystal's structure and ground state.", "In our tests on oxides, the gap in r²SCAN with a U missed measured ones by 0.5 eV on average, and was about as often too wide as too narrow.", "r²SCAN+U can choose the wrong magnetic order, or give one to a crystal that really has none."], "caution": "The crystal's structure or ground state is in some doubt; see the notes after the results.", "structure": {"cell": {"a": 7.899}, "sites": [["Ba", "8c", 0.25, 0.25, 0.25], ["Mn", "4a", 0, 0, 0], ["Ti", "4b", 0.5, 0.5, 0.5], ["O", "24e", 0.2471, 0, 0]], "relaxed_in": "r²SCAN+U (U = 1.7 eV on Mn and 1.4 eV on Ti)", "starting_structure": "a calculated one from the Alexandria database"}, "values": {"gap_slope_with_pressure_meV_per_GPa": 37.9, "gap_slope_with_log_volume_eV": -6.66, "least_direct_gap_slope_with_log_volume_eV": -6.66, "log_moment_slope_with_log_volume": 0.67, "hydrostatic_bulk_modulus_GPa": 176}, "ground_state": {"method": "r²SCAN+U", "program": "dft", "energy_above_hull_meV_per_atom": 64, "band_gap_eV": 1.74, "magnetic_order": "antiferromagnetic"}, "notes_on_the_results": {"notes": ["With 2% less and more volume (steps of 0.02 in ln V), and the shape and atoms relaxed, in the same magnetic order, the pressure changes by +3.68 and −3.35 GPa, which is a bulk modulus of 176 GPa.", "The r²SCAN+U gap changes by +134 meV when squeezed and by −132 meV when stretched, so dE/d ln V is −6.66 eV and dE/dP is 37.9 meV per GPa.", "The gap stays direct, so the least direct gap has nearly the same slope.", "The integral of the spin density's size, which is 0.35 μB per atom, changes by −1.26% when squeezed and by +1.42% when stretched, so d ln m/d ln V is 0.67.", "The remaining notes are on the crystal's structure and ground state.", "The crystal lies 64 meV per atom above another structure of this formula, one from our own calculations in space group R3m.", "In rougher runs, whose k-points may differ, another magnetic order lies only 1.7 meV per Mn above the one that is given, and has a gap in r²SCAN+U that is about 0.5 eV narrower."]}, "run_times": {"this_property": ["r²SCAN+U relaxation in a fixed cell, 5 runs (20 atoms, 196 k-points, spin-polarised): from 15 s to 33 s (both of those: 3 steps) on 16 vCPUs, summing to 2.2 min.", "r²SCAN+U single point with band energies, 3 runs (20 atoms, 196 k-points, bands at 26 k-points, spin-polarised): 23 to 39 s each on 16 vCPUs (Intel Xeon), summing to 99 s.", "Together these used 61 vCPU-minutes."]}}